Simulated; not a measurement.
{"fragment": "Ru(acac)2(CO)2", "formula": "RuC12H14O6", "covered_by": "Al*, 24 in the cell, or 14.9 a nm²", "abbreviations": {"acac": "acetylacetonate, C5H7O2"}, "face": "RuAl(100)", "about": "Part of a network of reactions for the thermal atomic layer deposition of RuAl on itself. The slab was cut from the crystal at rev-vdW-DF2's lattice (a = 2.993 Å), and is 8.8 Å thick, with its lowest 57% of atoms held and Al outermost. In rev-vdW-DF2 it had the lowest surface energy of 8 endings of 5 low-index faces that aren't polar, each in its smallest cell, at chemical potentials midway between those of the film's equilibria with its two neighbouring solids. In rev-vdW-DF2's tests of this slab with Cl, CO and an adatom, a finer k-mesh than the energies' moved an energy of adsorption by up to 0.02 eV (0.9%), a wider cell (where the site was the same) by 0.02 eV (0.9%), and more held layers by 0.02 eV (1.2%), where the percentages are of those energies' mean size.", "method": "Plane-wave PAW DFT in our DFT code. rev-vdW-DF2 made the structures and vibrations, from starts that learned potentials proposed, and r²SCAN+rVV10, optB88-vdW and RPBE are single points on those structures. optB88-vdW is close kin to rev-vdW-DF2, so their agreement shows little. RPBE has no dispersion, so it binds large fragments too weakly, to the slab and to each other. A star marks what is adsorbed. Energies are electronic, with no zero-point energy unless they say so. PET-MAD ran with D3 dispersion. The slab is Al72Ru54, with its lowest 72 atoms held, in a cell of 1.61 nm² by 30 Å, with a dipole correction. Its k-mesh is 2×2 shifted for structures and 3×3 for energies, which are extrapolated from a Gaussian smearing of 0.2 eV. Each energy had a search for lower electronic states. rev-vdW-DF2's also tested for a magnet, and the other methods have spin only where it found one. In a bond or a structure the slab's atoms are marked (s) and the layer's (l), and z is from the slab's highest atom under the layer alone. Atoms count as bonded within 1.22 times the sum of their covalent radii plus 0.1 Å, and hollows of different stacking aren't told apart. Wavenumbers are with the slab held still, so by the reduced mass the stretch of a bond to one of its atoms is too low, by up to about half where that atom is much the lighter. The layer is held still too, so the stretch of a heavy atom's bond to one of its light atoms can be several times too low. The layer serves as the surface. Its atoms stay near their places in the lowest arrangement found in which all touch the slab, and none of the slab's moves by over about 1.8 Å. Each energy is taken against that layer alone. Whatever the equation names is added to the whole layer. Whether such a layer would form, or last at a process's temperature, isn't tested here.", "the_layer_alone_in_rev-vdW-DF2": {"copies_by_their_bonds": {"Al to 4 Al and 1 Ru": 12, "Al to 4 Al": 6, "no bond to the slab": 6}, "contacts_of_bonding_length_between_copies": {"Al–Al": 60}}, "known_errors": ["Against 9 binding energies of H, O and small molecules on Ru, Rh and Ir, derived from measurements, the mean absolute error was 0.33 eV (29% of the mean size) in rev-vdW-DF2, 0.49 (43%) in r²SCAN+rVV10, 0.33 (29%) in optB88-vdW and 0.29 (25%) in RPBE. In rev-vdW-DF2, all of them were too strong. RPBE's error is mostly that of NH₃ and two alkanes, which it binds too weakly or not at all. In rev-vdW-DF2, 7 differences between them of over 0.2 eV (0.61 on average) were 25% off, and 100% had the right sign. So rev-vdW-DF2 missed our pass mark (0.2 eV and 25%, with differences under 50% off and 85% right in sign). Trends between faces are barely tested. No measured case had a halogen, a precursor or a large ligand, or was on Mo or a compound.", "In all 26 whole reactions that were checked against tabulated enthalpies (of metal halides, carbonyls and RuO₄), all four methods put the way from the gaseous precursor to the film too far uphill, by a mean 1.6 to 1.9 eV a molecule (47% to 57% of the mean size). Their spread doesn't show this error, and how it's shared among the steps is unknown.", "That check is of clean faces. Among spectators only two values were checked, water's binding among O on Ru and CO's barrier to burning among O on Rh (with 0.44 of a layer, against the measured 0.5), and the mean absolute error was 0.18 eV (20% of the mean size) in rev-vdW-DF2, 0.33 (37%) in r²SCAN+rVV10, 0.18 (21%) in optB88-vdW and 0.27 (30%) in RPBE. These are too few for a pass.", "A lower arrangement may exist. A fragment that is no step's reactant has seldom had such a start.", "Of 161 random states and tops on covered faces, a search twice as long from another seed found one lower by over 0.1 eV for 29 (18%), by 1.12 eV at most, and only a higher one for 25. It found one for 1 of the 2 that had none.", "In 14 random cases with no spin in the narrower cells, VASP's r²SCAN+rVV10 gave the saddles' heights over their two ends within 0.008 eV of this program's on average (1.0% of their mean size), and 0.04 eV at worst."], "search": "The learned potential PET-MAD relaxed 112 starts, and then 96 changes to the lowest. The starts brought the free molecule down onto the layer, so a lower form may lie behind a barrier. Another learned potential relaxed the lowest again, with more starts. DFT relaxed 5 of the proposed structures. The given state is from one that was taken from the path of a step.", "reaction": "Ru(acac)2(CO)2(g) → Ru(acac)2(CO)2*", "its_energy_eV": {"covered": {"rev-vdW-DF2": -1.5, "r²SCAN+rVV10": -1.66, "optB88-vdW": -1.79, "RPBE": 0.52, "range": "2.31 eV, 169% of their mean size (0.29 eV without RPBE)", "signs": "differ, but only by RPBE's"}, "clean": {"rev-vdW-DF2": -4.51, "r²SCAN+rVV10": -4.46, "optB88-vdW": -4.86, "RPBE": -2.2}}, "rise_from_the_clean_face_eV": {"rev-vdW-DF2": 3.01, "r²SCAN+rVV10": 2.79, "optB88-vdW": 3.07, "RPBE": 2.71, "range": "0.36 eV, 12% of their mean size (0.28 eV without RPBE)", "signs": "agree"}, "in_rev-vdW-DF2": {"bonded": "Ru to 2 Al; O to 1 Al (×2); C to 3 Al; O to 2 Al", "bonded_on_the_clean_face": "O to 1 Al (×4); C to 1 Al", "bonds_to_the_slab_Å": {"Ru1–Al(l)": [3.03, 3.04], "O7–Al(l)": [1.95], "O21–Al(l)": [1.94], "C30–Al(l)": [2.12, 2.12, 2.13], "O31–Al(l)": [1.82, 1.95]}, "own_bonds_Å": {"C2–C6": 1.49, "Ru1–O7": 2.1, "C6–O7": 1.33, "C6–C8": 1.38, "C8–C10": 1.43, "C10–C11": 1.51, "Ru1–O15": 2.14, "C10–O15": 1.26, "C16–C20": 1.49, "Ru1–O21": 2.19, "C20–O21": 1.35, "C20–C22": 1.37, "C22–C24": 1.44, "C24–C25": 1.5, "Ru1–O29": 2.03, "C24–O29": 1.27, "Ru1–C30": 2.02, "C30–O31": 1.45, "Ru1–C32": 1.82, "C32–O33": 1.16}, "bader_charge_e": -3.2, "bader_charges_e": {"Ru1": 1.2, "C2": 0.01, "C6": 0.62, "O7": -1.27, "C8": -0.04, "C10": 0.82, "C11": 0.01, "O15": -1.11, "C16": 0.02, "C20": 0.58, "O21": -1.3, "C22": -0.04, "C24": 0.78, "C25": 0.01, "O29": -1.06, "C30": -1.1, "O31": -1.47, "C32": 0.91, "O33": -1.13}, "work_function_eV": {"the_layer_alone": 4.27, "with_it": 3.49}, "structure_Å": "Ru1 0.00 0.00 5.82; C2 -4.31 0.72 5.37; H3 -5.05 1.19 6.03; H4 -4.67 -0.28 5.07; H5 -4.23 1.31 4.44; C6 -2.97 0.61 6.02; O7 -2.03 0.04 5.28; C8 -2.77 1.10 7.30; H9 -3.66 1.53 7.76; C10 -1.60 1.13 8.11; C11 -1.71 1.71 9.50; H12 -0.97 2.52 9.62; H13 -2.71 2.09 9.73; H14 -1.45 0.93 10.24; O15 -0.45 0.72 7.78; C16 0.20 4.33 6.05; H17 0.03 4.73 5.04; H18 0.85 5.01 6.61; H19 -0.79 4.27 6.54; C20 0.77 2.96 5.95; O21 0.04 2.10 5.22; C22 1.98 2.59 6.50; H23 2.56 3.38 6.98; C24 2.58 1.29 6.45; C25 4.07 1.19 6.65; H26 4.34 0.17 6.94; H27 4.43 1.92 7.39; H28 4.57 1.43 5.69; O29 1.98 0.20 6.22; C30 0.26 -0.32 3.84; O31 1.20 -1.29 3.31; C32 0.03 -1.78 6.21; O33 0.07 -2.92 6.42; Al(l) -1.81 -0.62 3.47; Al(l) 0.54 1.73 3.38; Al(l) 0.40 -0.49 1.73; Al(l) 2.31 -2.36 2.33"}, "notes": ["Ru(acac)2(CO)2* is bound differently on the clean face (O to 1 Al (×4); C to 1 Al), so the two faces' values are of unlike states."], "doubts": ["Some of these results are doubtful; see the notes after them."], "notes_on_the_results": {"doubts": ["Ru(acac)2(CO)2* had the program's warning on its electronic state: density in vacuum.", "In rev-vdW-DF2 2 of 5 starts of Ru(acac)2(CO)2* didn't stay as they were. The lowest of those became Ru(acac)(CO)2* + acac*, 2.24 eV below the given state, which may be short-lived.", "The layer itself may not last. In rev-vdW-DF2 a structure of it in which a copy rose out of contact with the slab lay 0.27 eV lower, and was set aside."]}, "run_times": ["a search for a fragment's layers with the learned potential PET-MAD (162 atoms): 1,801 s on 16 vCPUs (AMD EPYC).", "anneals by molecular dynamics, and relaxations with a learned potential, and not DFT (150 atoms): 136 s on one shared H100.", "relaxations with a learned potential, and not DFT, 2 runs (150 to 183 atoms): 1 to 72 s each on one shared H100.", "rev-vdW-DF2 relaxation of a slab in our DFT code, 10 runs (150 to 183 atoms): 68 to 4,112 s each on 16 vCPUs (AMD EPYC, Intel Xeon).", "rev-vdW-DF2 single point on a slab in our DFT code, with a search for lower electronic states, 3 runs (150 atoms): 82 to 552 s each on 16 vCPUs (AMD EPYC, Intel Xeon).", "a search for a fragment's poses with the learned potential PET-MAD (183 atoms): 2,831 s on 16 vCPUs (AMD EPYC).", "r²SCAN+rVV10 single point on a slab in our DFT code, with a search for lower electronic states, 2 runs (150 to 183 atoms): 655 s each on 16 vCPUs (Intel Xeon).", "optB88-vdW single point on a slab in our DFT code, with a search for lower electronic states, 2 runs (150 to 183 atoms): 132 to 570 s each on 16 vCPUs (AMD EPYC, Intel Xeon).", "RPBE single point on a slab in our DFT code, with a search for lower electronic states, 2 runs (150 to 183 atoms): 90 to 110 s each on 16 vCPUs (AMD EPYC, Intel Xeon).", "a run of our DFT code that needed more memory (183 atoms): 472 s on 16 vCPUs (Intel Xeon).", "rev-vdW-DF2 single point on a slab in our DFT code, with a search for lower electronic states (183 atoms): 695 s on 32 vCPUs (AMD EPYC).", "rev-vdW-DF2 force constants of an adsorbate by finite differences in our DFT code, 6 runs (183 atoms): 978 to 4,363 s each on 16 vCPUs (AMD EPYC, Intel Xeon)."]}